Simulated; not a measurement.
{"formula": "Sc3WO7", "space_group": "C222_1", "property": "Bader charges", "method": {"name": "r²SCAN+U (U = 3 eV on W), with Bader's analysis of the density", "program": "our DFT code", "known_error": "In our tests on over 100 crystals, our DFT code's and VASP's mean charges of an element differed by 0.01 e in the median, and by about 0.3 e at most, in perchlorates, where our DFT code's match a calculation with all the electrons."}, "notes": ["Sites are numbered by element in the order of the structure's list, and are given only where an element's atoms differ by 0.05 e or more.", "A Bader charge is not an oxidation state: in a salt it's usually smaller, and in an alloy it also counts how the atoms share the space.", "Our own script averages the atoms' charges, and gives any maximum of the density on a bond between two like atoms of a non-metal or metalloid to those atoms.", "The values leave out spin–orbit coupling.", "The remaining notes are on the crystal's structure and ground state.", "The gap in r²SCAN+U may be too narrow, but a U on Mo or W can also open a gap in a crystal that is really a metal.", "The magnetic orders were compared without spin–orbit coupling, which is strong on W, and can change which is lowest.", "r²SCAN+U can choose the wrong magnetic order, or give one to a crystal that really has none.", "A U can give moments to a compound with one d electron that really has none, as it does the metal SrVO₃, and VO₂, whose ions really pair."], "caution": "The crystal's structure or ground state is in some doubt; see the notes after the results.", "structure": {"cell": {"a": 7.186, "b": 9.994, "c": 7.003}, "sites": [["Sc", "4a", 0.0388, 0, 0], ["Sc", "8c", 0.2306, 0.2637, 0.7556], ["W", "4a", 0.5041, 0, 0], ["O", "4b", 0, 0.1309, 0.25], ["O", "4b", 0, 0.5895, 0.25], ["O", "4b", 0, 0.8606, 0.25], ["O", "8c", 0.1915, 0.3689, 0.0398], ["O", "8c", 0.2111, 0.3769, 0.4696]], "relaxed_in": "r²SCAN+U (U = 3 eV on W)", "starting_structure": "a calculated one from the Alexandria database"}, "values": {"mean_charges_e": {"Sc": 2.13, "W": 2.91, "O": -1.33}, "charges_of_unlike_sites_e": {"O1": -1.42, "O2": -1.31, "O3": -1.35, "O4": -1.29, "O5": -1.33}, "mean_basin_volumes_Å3": {"Sc": 8.7, "W": 9.8, "O": 12.9}}, "ground_state": {"method": "r²SCAN+U", "program": "our DFT code", "energy_above_hull_meV_per_atom": 76, "magnetic_order": "antiferromagnetic", "kind_of_order_is_decided_in_this_method": false}, "notes_on_the_results": {"notes": ["The remaining notes are on the crystal's structure and ground state.", "The lowest calculated mixture of competing phases rests on the fitted energy of W, with which that metal's compounds are usually off by 0.1 eV for each of its atoms, and seldom by over 0.3. Alloys and other metal-rich compounds of W are left out in r²SCAN+U, and one of them might lower the mixture.", "In its magnetic order, a distortion shifts atoms by up to 0.01 Å, which is averaged out in the structure that is given.", "A U works against bonds between atoms of Mo or W, and favours moments in their place: in our tests with r²SCAN, it removed the pairs of MoO₂'s measured structure, and took the real La₂Mo₂O₇ from 9 to 67 meV per atom above the hull. Here such atoms have moments and lie near enough to bond, so those moments, the structure and any gap may be false, and the crystal may seem more stable than it is."]}, "run_times": {"this_property": ["Our DFT code, r²SCAN+U single point with Bader charges (44 atoms, 96 k-points, spin-polarised): 3.5 min on 16 vCPUs (AMD EPYC)."]}}